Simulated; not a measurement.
{"formula": "CuFeAtO6", "space_group": "P4_2nm", "property": "orbital make-up of the electronic states", "method": {"name": "r²SCAN+U (U = 3 eV on Cu and 2.5 eV on Fe), with Löwdin's projections of the states", "program": "our DFT code", "known_error": "In our tests on eleven compounds of Cr to Ni, VASP's U, which acts on other orbitals than our DFT code's, gave the d states 1 to 9 points more of the valence edge, in one made the lowest empty state another band's, and moved the d states' centre up by up to 0.4 eV and the anion's p down by up to 0.6 in the five where those were compared, while another choice of orbitals often changes a share by 10 to 60% of itself."}, "notes": ["Our DFT code projects the states on free atoms' orbitals, made orthogonal by Löwdin's method, and our own script averages over energy, so counts and shares are approximate.", "A shell's centre is the mean energy of the middle 80% of its filled states, over all its element's atoms, and its marks are the means around their 10% and 90% points. Its count includes its share of the bonds, so a formally empty shell has one too.", "What a shell has below the lowest energy that is counted, as in the 2s bands of N, O and F, is left out, so its count can be short.", "Energies are from the Fermi level, and states are counted down to −12 eV. A shell may have gaps between its marks, so its centre is a mean and needn't be a level. Weight in a distant band can pull a mark far out, and the centre too.", "The U lowers the filled states of the shell that it acts on and raises the empty ones, so these figures depend on its size.", "Densities of states are of both spins, and are converged to about 5%, except beside narrow peaks and in dips. Those at the Fermi level are averaged over about 0.1 eV, so beside a steep edge they take in its tail.", "The rest of the states lies in shells that aren't named, such as most elements' outer s, or in no orbital, as between the atoms. Most metals' empty p shells aren't projected on, so their neighbours' counts and shares take in part of that weight.", "These states are calculated without spin–orbit coupling, which would split At 6p.", "The remaining notes are on the crystal's structure and ground state.", "Nearly all the compounds of At from which the hull is built are copies of like elements' compounds, so a missing competing phase is likelier than usual.", "Spin–orbit coupling, left out unless a result names it, is strong in At. In our r²SCAN tests it raised four astatides' formation energies by 0.2 eV per At atom, lowered KAtF₄'s by as much, and narrowed the astatides' gaps by up to 0.9 eV.", "r²SCAN+U can choose the wrong magnetic order, or give one to a crystal that really has none."], "caution": "The crystal's structure or ground state is in some doubt; see the notes after the results.", "values": {"filled_shells": {"Cu 3d": {"electrons_per_atom": 8.9, "centre_eV": -5.05, "lower_mark_eV": -6.9, "upper_mark_eV": -2.5}, "Fe 3d": {"electrons_per_atom": 5.6, "centre_eV": -6.26, "lower_mark_eV": -7.7, "upper_mark_eV": -2.4}, "At 6p": {"electrons_per_atom": 1.7, "centre_eV": -6.4, "lower_mark_eV": -7.9, "upper_mark_eV": -3.7}, "O 2p": {"electrons_per_atom": 5.0, "centre_eV": -3.29, "lower_mark_eV": -6.7, "upper_mark_eV": -1.3}}, "states_at_the_fermi_level_per_eV_per_atom": 0.18, "mean_states_per_eV_per_atom_in_ranges_from_the_fermi_level": {"−1.5 to 0 eV": 0.43, "−0.3 to 0 eV": 0.18, "0 to 0.3 eV": 0.25, "0 to 1.5 eV": 0.22}, "shares_at_the_fermi_level_percent": {"O 2p": 70, "Cu 3d": 8, "Fe 3d": 7, "At 6p": 1, "the rest": 15}, "states_at_the_fermi_level_per_eV_per_atom_of_its_element": {"Cu 3d": 0.13, "Fe 3d": 0.11, "At 6p": 0.011, "O 2p": 0.19}}, "structure": {"cell": {"a": 4.689, "c": 9.342}, "sites": [["Cu", "2a", 0, 0, 0], ["Fe", "2a", 0, 0, 0.3328], ["At", "2a", 0, 0, 0.6671], ["O", "4c", 0.1989, 0.1989, 0.4972], ["O", "4c", 0.1987, 0.1987, 0.8402], ["O", "4c", 0.1877, 0.1877, 0.168]], "relaxed_in": "r²SCAN+U (U = 3 eV on Cu and 2.5 eV on Fe)", "starting_structure": "a guess, made by putting other elements into another crystal's structure, with its cell estimated from like compounds, by learned potentials and a fit to DFT's volumes"}, "ground_state": {"method": "r²SCAN+U", "program": "our DFT code", "energy_above_hull_meV_per_atom": 114, "magnetic_order": "antiferromagnetic"}, "notes_on_the_results": {"notes": ["Within 1.5 eV of the Fermi level the density of states, per eV and atom and averaged over about 0.1 eV, is highest (1.18) at −1.40 eV. It stays above half of that from −2.38 to −1.02 eV, which reaches beyond those 1.5 eV. Within 1.5 eV of the Fermi level it is lowest (0.000) at the upper end of that range.", "The remaining notes are on the crystal's structure and ground state.", "Against the structure on which the magnetic orders were first compared, the lowest one's relaxation strains the crystal by up to 1.4% and shifts atoms by up to 0.09 Å.", "The electrons with a U may settle in several states, and this is the lowest that a search found in this cell.", "The crystal comes out as a metal with its U, which suits insulators: a U favours moments, and an order of charges or orbitals that would open a gap can be missed."]}, "run_times": {"this_property": ["Our DFT code, r²SCAN+U single point with density of states (18 atoms, 256 k-points, 1,372-point k-mesh for the density of states, spin-polarised): 3.3 min on 16 vCPUs (Intel Xeon)."]}}